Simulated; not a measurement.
{"material": "A free film of tetragonal (P4₂/nmc) ZrO2 with (001) faces, 6 layers of cations thick, at its crystal's own lattice, with 1 × (NH3 taken up) on each face of the cell", "series": ["A free film of tetragonal (P4₂/nmc) ZrO2 with (001) faces, 6 layers of cations thick, at its crystal's own lattice, with both faces ended alike. What changes is the ending.", "A free film of a compound in the phase tetragonal (P4₂/nmc) with (001) faces, 6 layers of cations thick, at its crystal's own lattice, with 1 × (NH3 taken up) on each face of the cell. What changes is the compound.", "A free film of ZrO2 with faces that come from the fluorite cube's {100}, 6 layers of cations thick, at its crystal's own lattice, with 1 × (NH3 taken up) on each face of the cell. What changes is the phase and its face.", "A free film of tetragonal (P4₂/nmc) ZrO2 with (001) faces, 6 layers of cations thick, at its crystal's own lattice, with n × (NH3 taken up) on each face of the cell. What changes is the number n."], "method": "Plane-wave PAW DFT in VASP 6.6.1, with static nuclei and a 600 eV cutoff, on a neutral periodic film of Zr12O24H6N2 with 14 Å of vacuum and a dipole correction. It was cut from the crystal's r²SCAN+rVV10 structure (indexed on a cell of 3.595, 3.595 and 5.204 Å at 90.0°, 90.0° and 90.0°), with a face of 5.084 × 5.084 Å at 90.0°. Energies are on a 2×2 k-mesh that is shifted off Γ. Levels are on a 2×2 one with Γ, which can miss a band's edge, and so are HSE06's energies, as differences from r²SCAN+rVV10's. One-shot HSE06 is HSE06's energy and levels on r²SCAN+rVV10's orbitals, without self-consistency. There is no vibrational energy, substrate or electrode. The learned potential PET-MAD, with an electrostatic term of ours, relaxed 483 arrangements of a face on 1 cut of the crystal, with the inside held, and then 85 whole films. It also relaxed 2 starts made from the forms that like films take at another thickness or strain, in a smaller cell or in a like compound. This film comes from such a start. With steps from PET-MAD, r²SCAN+rVV10 relaxed 7 structures, and this is the lowest. The others ended +0.30, +0.38, +0.45, +0.48, +0.49 and +0.50 eV from it. One that only DFT keeps may have little or no barrier against leaving its phase. No larger cell was searched, and no other phase unless this film or a like one fell into it. Every atom was free, with no symmetry. The other functionals' values are single points on that structure and on its crystal's. By our own marks, a film keeps its phase if at most a twentieth of its middle layers' bonds break, as few are new, and as vectors they lie within 0.3 Å of the crystal's on average, and keep 40% of the differences between their lengths. A bond that moves by over 1.2 Å counts as broken.", "known_errors": ["r²SCAN+rVV10's adsorption energies of water, with no vibrations, against 10 heats measured on oxides' powders: 39% off on average (our mark is 25%), and 10 are too large in size; the changes between them are 59% off (mark 50%), and 26 of 33 go the right way. This missed our marks.", "r²SCAN+rVV10's adsorption energies of water and ammonia, with no vibrations, against 6 from thermal desorption off single faces of TiO2 and MgO: 24% off on average (our mark is 25%), and 5 are too large in size; the changes between them are 40% off (mark 50%), and 6 of 6 go the right way. This met our marks.", "r²SCAN+rVV10's surface energies with water, against 7 measured on powders: 62% off on average (our mark is 25%), and 0 are too large in size; the changes between them are 92% off (mark 50%), and 13 of 17 go the right way. This missed our marks.", "The crystals' ionisation energies in HSE06, one-shot or self-consistent, against 9 from photoemission on oxides and GaN: 7% off on average (our mark is 10%), and 3 are too large in size; the changes between them are 71% off (mark 50%), and 24 of 27 go the right way. This missed our marks.", "A search with twice the effort, from another seed, found a lower form, by over 0.02 J/m², in 3 of 34 films with an ending or moved ions that keep their phase. The largest gain was 0.09 J/m², or 8% of their mean surface energy.", "The records give the forms so found, but a film with no such start may have missed as much.", "With hydrogen on the faces, the levels depend on which of several nearly tied arrangements is lowest. In 33 of our first 94 watered films with several forms, those within 0.1 eV of each other differed by over 0.5 eV in the vacuum's step, and by up to 1.9 eV, or 30% of an ionisation energy.", "In PBEsol, Quantum ESPRESSO's energies for each area differ from VASP's by 1.1% on average, in 82 of our bare films.", "On average over the 319 of our bare ZrO2 films that had both, one-shot HSE06 differs from self-consistent HSE06 by 0.2% in the energy for each area, +0.05 eV (+0.6%) in the ionisation energy and +0.12 eV (+2.4%) in the gap."], "doubts": ["Some of these results are doubtful; see the notes after them."], "thickness_at_the_crystal's_density_nm": 1.56, "r²SCAN+rVV10_phase": "Of the 48 bonds that its middle has as cut, it has broken 6, and it has made 0 new. As vectors they lie 0.53 Å from the crystal's, and have 155% of the differences between their lengths. The coordination there is 6.5. So it has left its phase, as it was cut. Of the compound's crystals that we calculated, each turned and strained to fit, the nearest to its middle is monoclinic (P2₁/c), with the atoms a root-mean-square 0.19 Å off, and the next is non-polar orthorhombic (Pbcn), at 0.28 Å. That is no close fit.", "energies": {"about": "The film's energy over that of its crystal and the gases, for the area of its two faces, so it's their mean. The cell takes up 2 NH3, as free molecules at 0 K.", "excess_energy_J_per_m2": {"r²SCAN+rVV10": 0.784, "r²SCAN": 0.587, "PBEsol": 0.505, "LDA": 0.586, "one-shot HSE06": 0.479, "HSE06": 0.483, "spread_as_percent_of_the_main_value": 39}, "the_compound's_usual_phase": "monoclinic (P2₁/c)", "the_film's_energy_over_that_phase's_crystal_and_the_gases_meV_per_cation": {"r²SCAN+rVV10": 271.8, "r²SCAN": 237.6, "PBEsol": 214.4, "LDA": 212.2, "one-shot HSE06": 225.4, "HSE06": 225.1}, "its_own_crystal's_part_of_that_meV_per_cation": {"r²SCAN+rVV10": 60.9, "r²SCAN": 79.8, "PBEsol": 78.7, "LDA": 54.7, "one-shot HSE06": 96.6, "HSE06": 95.3}, "coverage": "3.87 × (NH3 taken up) per nm²", "energy_of_the_change_from_the_bare_film_eV": {"for": "each (NH3 taken up)", "r²SCAN+rVV10": -1.394, "r²SCAN": -1.286, "PBEsol": -1.37, "LDA": -1.74, "one-shot HSE06": -1.275, "HSE06": -1.275, "methods_agree_on_the_sign": "yes"}}, "r²SCAN+rVV10_stress": {"about": "The film's stress beyond its crystal's, as the mean of its two faces. It's positive where a face would shrink, and x is along the cell's first axis.", "excess_stress_N_per_m": {"xx": -3.36, "yy": -2.33, "xy": -4.25}}, "levels_eV": {"the_top's_vacuum_over_the_bottom's": {"r²SCAN+rVV10": 0.0, "r²SCAN": 0.0, "PBEsol": 0.0, "LDA": 0.0, "HSE06": 0.0}, "about_the_edges": "Against the vacuum beside each face. The film's own edges are its last filled and first empty levels, wherever in the film they lie.", "the_film's_own_edges": {"r²SCAN+rVV10": {"top": {"ionisation_energy": 5.39, "electron_affinity": 0.87}, "bottom": {"ionisation_energy": 5.39, "electron_affinity": 0.87}, "gap": 4.52}, "one-shot HSE06": {"top": {"ionisation_energy": 6.13, "electron_affinity": 0.51}, "bottom": {"ionisation_energy": 6.13, "electron_affinity": 0.51}, "gap": 5.62}, "HSE06": {"top": {"ionisation_energy": 6.07, "electron_affinity": 0.62}, "bottom": {"ionisation_energy": 6.07, "electron_affinity": 0.63}, "gap": 5.45}}}, "r²SCAN+rVV10_structure": {"about": "Coordinations are Hoppe's effective ones, with their weighted bond lengths. An anion's charge is Bader's, with its hydrogens'. A face's anions are those down to 1.2 Å under its outer layer of cations.", "space_group_within_0.05_A": "P-1", "its_cut_leaves_two_like_faces": true, "the_crystal": {"coordination": 6.7, "bond_A": 2.156, "bader_charge_e": 2.69, "anions": ["8 O on 4 cations at 2.23 Å, -1.34 e"]}, "layers_of_cations_from_the_top": {"coordination": [5.3, 6.3, 6.5, 6.5, 6.3, 5.3], "bond_A": [2.081, 2.117, 2.123, 2.122, 2.117, 2.081], "bader_charge_e": [2.61, 2.67, 2.67, 2.67, 2.67, 2.61]}, "spacings_between_them_A": [2.692, 2.69, 2.685, 2.69, 2.692], "their_changes_from_the_crystal's_percent": [3.5, 3.4, 3.2, 3.4, 3.5], "each_face's_anions_and_any_foreign_ones_inside": {"top": ["1 NH3 on 1 cation at 2.39 Å, +0.05 e", "2 O on 2 cations at 2.04 Å, -1.30 e", "1 O on 3 cations at 2.07 Å, -1.31 e", "1 O on 4 cations at 2.23 Å, -1.36 e"], "bottom": ["1 NH3 on 1 cation at 2.39 Å, +0.05 e", "2 O on 2 cations at 2.04 Å, -1.30 e", "1 O on 3 cations at 2.07 Å, -1.31 e", "1 O on 4 cations at 2.23 Å, -1.36 e"]}, "cell_A": [[5.084, 0.0, 0.0], [0.0, 5.084, 0.0], [0.0, 0.0, 33.3]], "fractional_positions": {"H": "0.8984 0.7401 0.7899; 0.8746 0.4395 0.7708; 0.6241 0.6487 0.7662; 0.3751 0.8507 0.2337; 0.1245 0.0597 0.2291; 0.1010 0.7588 0.2101", "N": "0.8251 0.6319 0.7669; 0.1742 0.8674 0.2331", "O": "0.3158 0.5593 0.7336; 0.8106 0.1141 0.7249; 0.2889 0.0319 0.6819; 0.7502 0.6366 0.6694; 0.2421 0.5573 0.6548; 0.6993 0.1646 0.6413; 0.2017 0.0981 0.6008; 0.7473 0.7132 0.5865; 0.2534 0.6281 0.5752; 0.8001 0.2433 0.5604; 0.2994 0.1773 0.5202; 0.7529 0.7931 0.5052; 0.2469 0.7071 0.4948; 0.7002 0.3228 0.4798; 0.1995 0.2570 0.4396; 0.7460 0.8719 0.4248; 0.2520 0.7871 0.4136; 0.7976 0.4018 0.3993; 0.3001 0.3356 0.3588; 0.7574 0.9425 0.3453; 0.2493 0.8635 0.3307; 0.7109 0.4679 0.3182; 0.1892 0.3858 0.2752; 0.6837 0.9404 0.2664", "Zr": "0.0343 0.7859 0.7070; 0.5337 0.3250 0.6969; 0.4597 0.8516 0.6268; 0.9605 0.4078 0.6154; 0.0405 0.9305 0.5462; 0.5400 0.4891 0.5345; 0.4595 0.0112 0.4655; 0.9591 0.5696 0.4539; 0.0389 0.0923 0.3846; 0.5399 0.6484 0.3733; 0.4660 0.1749 0.3031; 0.9654 0.7138 0.2930"}}, "notes_on_the_results": {"doubts": ["This film has left the phase that it was cut from, so its values are those of the lowest form that was found, and its energy for each area isn't that phase's surface energy. ", "The bare film that its change counts from is only metastable, 0.03 J/m² over one that has left the phase, in r²SCAN+rVV10."]}, "run_times": ["a crystal's r²SCAN+rVV10 relaxation in VASP, with steps from PET-MAD, 10 runs (12 to 24 atoms): 274 to 1,537 s each on 16 vCPUs (AMD EPYC, Intel Xeon).", "a search of the faces with the learned potential PET-MAD, 5 runs (36 to 44 atoms): 118 to 363 s each on 16 vCPUs (AMD EPYC, Intel Xeon).", "a film's r²SCAN+rVV10 relaxation in VASP, with steps from PET-MAD, 9 runs (36 to 44 atoms): 367 to 2,136 s each on 16 vCPUs (AMD EPYC, Intel Xeon).", "relaxations with the learned potential PET-MAD, 4 runs (36 to 44 atoms): 29 to 39 s each on 8 vCPUs (AMD EPYC, Intel Xeon).", "a film's single points in VASP, in r²SCAN+rVV10, r²SCAN, PBEsol and the LDA, with Bader's charges by critic2, 2 runs (36 to 44 atoms): 641 to 646 s each on 16 vCPUs (AMD EPYC, Intel Xeon).", "a film's one-shot HSE06 single point in VASP, after one in r²SCAN+rVV10, 2 runs (36 to 44 atoms): 598 to 607 s each on 16 vCPUs (AMD EPYC, Intel Xeon).", "a film's HSE06 single point in VASP, after one in r²SCAN+rVV10, 2 runs (36 to 44 atoms): 2,101 to 2,357 s each on 32 vCPUs (AMD EPYC, Intel Xeon).", "a crystal's single points in VASP, in r²SCAN+rVV10, r²SCAN, PBEsol and the LDA, with Bader's charges by critic2 (12 atoms): 151 s on 8 vCPUs (AMD EPYC).", "a crystal's one-shot HSE06 single point in VASP, after one in r²SCAN+rVV10, 3 runs (12 atoms): 97 to 197 s each on 8 vCPUs (AMD EPYC).", "a crystal's HSE06 single point in VASP, after one in r²SCAN+rVV10 (12 atoms): 714 s on 16 vCPUs (AMD EPYC).", "a crystal's single points in VASP, in r²SCAN+rVV10, r²SCAN, PBEsol and the LDA, with Bader's charges by critic2, 2 runs (12 atoms): 155 to 179 s each on 16 vCPUs (AMD EPYC).", "a crystal's HSE06 single point in VASP, after one in r²SCAN+rVV10, 2 runs (12 atoms): 952 to 1,148 s each on 32 vCPUs (AMD EPYC).", "a crystal's r²SCAN+rVV10 relaxation in VASP, with steps from PET-MAD, 2 runs (12 atoms): 330 to 446 s each on 8 vCPUs (Intel Xeon).", "a molecule's r²SCAN+rVV10 relaxation in VASP, and its single points in the other functionals (4 atoms): 344 s on 16 vCPUs (Intel Xeon)."]}